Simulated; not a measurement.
{"material": "amorphous Zr₀.₇Al₀.₃O₁.₈₅ on 4H-SiC", "family": "amorphous insulators on GaN and silicon carbide", "design": {"channel": "4H-SiC", "host": "Zr", "guest": "Al", "share": 0.3, "nitrogen": 0}, "what": "one periodic stack of amorphous Zr₀.₇Al₀.₃O₁.₈₅ and 4H-SiC(0001), with two interfaces", "formula": "Al10Zr24C120H24O75Si120", "method": "Quenched from the melt with the learned potential PET-MAD, and partly relaxed in r²SCAN with the channel's inner planes held. The barriers use this stack's line-up, HSE06 edges for the channel, and dielectric-dependent PBE0 edges for the vibrating glass. The channel is two mirrored halves, whose backs are capped with hydrogen and face each other across a gap.", "check_against_measurements": {"summary": "Barriers for holes were compared with 18 photoemission values from three groups, mostly of simple oxides on GaN. A change of insulator within one group's values was 0.63 eV off, against 1.03 eV for predicting no change, but among the metal oxides alone it was hardly better than predicting no change. Barriers for electrons failed the same check (1.6 eV off, no better than no change), and oxynitrides, the interface's own dipole and the other properties are unchecked.", "properties": {"barrier for holes": {"bar": "missed, with an error in a change of 0.63 eV, where 0.5 was allowed and predicting no change gives 1.03", "least_change_taken_as_resolved": "0.65 eV"}}, "failed": {"barrier for electrons": "an error in a change of 1.63 eV, against a bar of 0.50 and 1.60 for predicting no change"}}, "known_limit": "Against 12 measured cases on GaN and SiC, ten of this method's conduction edges were within about 0.8 eV, as often high as low. MgO's was about 3 eV too low, and that of an oxide of Al and Ti 1.5 eV too high. So a change in the barrier for electrons between insulators was no better than predicting none.", "caveats": ["By our own rule, a cell is partly crystallised if its cations' strongest Bragg peak is over half a perfect crystal's. Glassy ones have 0.15 to 0.4 of it, and some lie between.", "The hybrid's gaps of these glasses can miss those of real films by about 2 eV either way. Silica's is 9.9 eV against a measured 8.9 (Afanas'ev and Stesmans, 2000), and MgO's barriers on GaN are 2.3 eV for holes and 0.1 for electrons, against a measured 1.2 and 2.8 (Supardan and colleagues, 2019)."], "quench_ps": 13.8, "partly_crystallised": false, "strongest_bragg_peak_of_the_cations": 0.353, "barriers_ev": {"electrons": 0.707, "holes": 2.187}, "r2scan_gap_at_one_k_point_ev": 2.702, "largest_force_left_ev_angstrom": 0.067, "structure_from_learned_potential": {"lattice_angstrom": [[9.228, 5.328, 0.0], [-9.228, 5.328, 0.0], [0.0, 0.0, 43.191]], "sites_fractional": [["Si", 0.9986, 0.5044, 0.6333], ["Si", 0.1611, 0.8352, 0.6348], ["Si", 0.0002, 0.0065, 0.6354], ["Si", 0.166, 0.3363, 0.6352], ["Si", 0.332, 0.6679, 0.6345], ["Si", 0.3324, 0.1658, 0.6354], ["Si", 0.4992, 0.5017, 0.6344], ["Si", 0.6644, 0.841, 0.6362], ["Si", 0.4987, 0.005, 0.6358], ["Si", 0.6693, 0.3355, 0.6338], ["Si", 0.83, 0.6663, 0.6346], ["Si", 0.8342, 0.1711, 0.6338], ["C", 0.1653, 0.6703, 0.6202], ["C", 0.3307, 0.9995, 0.6204], ["C", 0.1675, 0.1702, 0.6207], ["C", 0.3321, 0.5007, 0.6201], ["C", 0.4975, 0.837, 0.6207], ["C", 0.5001, 0.3334, 0.6206], ["C", 0.6657, 0.6717, 0.6211], ["C", 0.8342, 0.0043, 0.6205], ["C", 0.6665, 0.1679, 0.6199], ["C", 0.8325, 0.5024, 0.6188], ["C", 0.996, 0.8367, 0.6206], ["C", 0.0006, 0.3376, 0.6198], ["Si", 0.1666, 0.6676, 0.5763], ["Si", 0.3329, 0.9995, 0.5766], ["Si", 0.1669, 0.1673, 0.5766], ["Si", 0.333, 0.4997, 0.5764], ["Si", 0.4995, 0.8341, 0.5768], ["Si", 0.4998, 0.333, 0.5766], ["Si", 0.6666, 0.6679, 0.5768], ["Si", 0.8335, 0.0004, 0.5765], ["Si", 0.6665, 0.1666, 0.5762], ["Si", 0.8331, 0.5003, 0.5757], ["Si", 0.9991, 0.8341, 0.5765], ["Si", 0.0002, 0.334, 0.5761], ["C", 0.1667, 0.5, 0.5617], ["C", 0.3333, 0.8333, 0.5617], ["C", 0.1667, 1.0, 0.5617], ["C", 0.3333, 0.3333, 0.5617], ["C", 0.5, 0.6667, 0.5617], ["C", 0.5, 0.1667, 0.5617], ["C", 0.6667, 0.5, 0.5617], ["C", 0.8333, 0.8333, 0.5617], ["C", 0.6667, 1.0, 0.5617], ["C", 0.8333, 0.3333, 0.5617], ["C", 0.0, 0.6667, 0.5617], ["C", 0.0, 0.1667, 0.5617], ["Si", 0.1667, 0.5, 0.5179], ["Si", 0.3333, 0.8333, 0.5179], ["Si", 0.1667, 1.0, 0.5179], ["Si", 0.3333, 0.3333, 0.5179], ["Si", 0.5, 0.6667, 0.5179], ["Si", 0.5, 0.1667, 0.5179], ["Si", 0.6667, 0.5, 0.5179], ["Si", 0.8333, 0.8333, 0.5179], ["Si", 0.6667, 1.0, 0.5179], ["Si", 0.8333, 0.3333, 0.5179], ["Si", 0.0, 0.6667, 0.5179], ["Si", 0.0, 0.1667, 0.5179], ["C", 0.1667, 0.6667, 0.5033], ["C", 0.3333, 0.0, 0.5033], ["C", 0.1667, 0.1667, 0.5033], ["C", 0.3333, 0.5, 0.5033], ["C", 0.5, 0.8333, 0.5033], ["C", 0.5, 0.3333, 0.5033], ["C", 0.6667, 0.6667, 0.5033], ["C", 0.8333, 0.0, 0.5033], ["C", 0.6667, 0.1667, 0.5033], ["C", 0.8333, 0.5, 0.5033], ["C", 0.0, 0.8333, 0.5033], ["C", 0.0, 0.3333, 0.5033], ["Si", 0.1667, 0.6667, 0.4596], ["Si", 0.3333, 0.0, 0.4596], ["Si", 0.1667, 0.1667, 0.4596], ["Si", 0.3333, 0.5, 0.4596], ["Si", 0.5, 0.8333, 0.4596], ["Si", 0.5, 0.3333, 0.4596], ["Si", 0.6667, 0.6667, 0.4596], ["Si", 0.8333, 0.0, 0.4596], ["Si", 0.6667, 0.1667, 0.4596], ["Si", 0.8333, 0.5, 0.4596], ["Si", 0.0, 0.8333, 0.4596], ["Si", 0.0, 0.3333, 0.4596], ["C", 1.0, 0.5, 0.4452], ["C", 0.1667, 0.8333, 0.4452], ["C", 0.0, 0.0, 0.4452], ["C", 0.1667, 0.3333, 0.4452], ["C", 0.3333, 0.6667, 0.4452], ["C", 0.3333, 0.1667, 0.4452], ["C", 0.5, 0.5, 0.4452], ["C", 0.6667, 0.8333, 0.4452], ["C", 0.5, 1.0, 0.4452], ["C", 0.6667, 0.3333, 0.4452], ["C", 0.8333, 0.6667, 0.4452], ["C", 0.8333, 0.1667, 0.4452], ["Si", 1.0, 0.5, 0.4013], ["Si", 0.1667, 0.8333, 0.4013], ["Si", 0.0, 0.0, 0.4013], ["Si", 0.1667, 0.3333, 0.4013], ["Si", 0.3333, 0.6667, 0.4013], ["Si", 0.3333, 0.1667, 0.4013], ["Si", 0.5, 0.5, 0.4013], ["Si", 0.6667, 0.8333, 0.4013], ["Si", 0.5, 1.0, 0.4013], ["Si", 0.6667, 0.3333, 0.4013], ["Si", 0.8333, 0.6667, 0.4013], ["Si", 0.8333, 0.1667, 0.4013], ["C", 0.1667, 0.6667, 0.3867], ["C", 0.3333, 0.0, 0.3867], ["C", 0.1667, 0.1667, 0.3867], ["C", 0.3333, 0.5, 0.3867], ["C", 0.5, 0.8333, 0.3867], ["C", 0.5, 0.3333, 0.3867], ["C", 0.6667, 0.6667, 0.3867], ["C", 0.8333, 0.0, 0.3867], ["C", 0.6667, 0.1667, 0.3867], ["C", 0.8333, 0.5, 0.3867], ["C", 0.0, 0.8333, 0.3867], ["C", 0.0, 0.3333, 0.3867], ["H", 0.1667, 0.6667, 0.3619], ["H", 0.3333, 0.0, 0.3619], ["H", 0.1667, 0.1667, 0.3619], ["H", 0.3333, 0.5, 0.3619], ["H", 0.5, 0.8333, 0.3619], ["H", 0.5, 0.3333, 0.3619], ["H", 0.6667, 0.6667, 0.3619], ["H", 0.8333, 0.0, 0.3619], ["H", 0.6667, 0.1667, 0.3619], ["H", 0.8333, 0.5, 0.3619], ["H", 0.0, 0.8333, 0.3619], ["H", 0.0, 0.3333, 0.3619], ["Si", 0.0038, 0.4992, 0.9999], ["Si", 0.168, 0.8352, 0.9996], ["Si", 0.0003, 0.0001, 0.9993], ["Si", 0.17, 0.3349, 0.9992], ["Si", 0.3431, 0.6704, 0.9977], ["Si", 0.3355, 0.1655, 0.9998], ["Si", 0.5048, 0.5008, 0.0005], ["Si", 0.673, 0.8355, 0.9993], ["Si", 0.5041, 0.0009, 0.9999], ["Si", 0.6692, 0.3307, 0.0011], ["Si", 0.8383, 0.6668, 0.0013], ["Si", 0.8384, 0.1663, 0.9983], ["C", 0.1724, 0.6684, 0.0126], ["C", 0.3363, 0.0005, 0.0143], ["C", 0.1688, 0.1666, 0.0136], ["C", 0.3371, 0.5014, 0.0137], ["C", 0.5055, 0.835, 0.0139], ["C", 0.5018, 0.3324, 0.0146], ["C", 0.6699, 0.6678, 0.0145], ["C", 0.8364, 0.0013, 0.0142], ["C", 0.672, 0.1662, 0.0142], ["C", 0.8363, 0.4986, 0.0149], ["C", 0.0023, 0.8354, 0.0148], ["C", 0.0028, 0.3321, 0.0141], ["Si", 0.1681, 0.6671, 0.0574], ["Si", 0.3337, 0.0001, 0.0581], ["Si", 0.1669, 0.1665, 0.0579], ["Si", 0.3338, 0.5005, 0.0578], ["Si", 0.5008, 0.8334, 0.0579], ["Si", 0.5, 0.333, 0.0584], ["Si", 0.667, 0.6671, 0.0583], ["Si", 0.8337, 0.0004, 0.058], ["Si", 0.668, 0.1665, 0.0581], ["Si", 0.8339, 0.4996, 0.0585], ["Si", 0.0004, 0.834, 0.0583], ["Si", 0.0002, 0.3327, 0.0579], ["C", 0.1667, 0.5, 0.0727], ["C", 0.3333, 0.8333, 0.0727], ["C", 0.1667, 1.0, 0.0727], ["C", 0.3333, 0.3333, 0.0727], ["C", 0.5, 0.6667, 0.0727], ["C", 0.5, 0.1667, 0.0727], ["C", 0.6667, 0.5, 0.0727], ["C", 0.8333, 0.8333, 0.0727], ["C", 0.6667, 1.0, 0.0727], ["C", 0.8333, 0.3333, 0.0727], ["C", 0.0, 0.6667, 0.0727], ["C", 0.0, 0.1667, 0.0727], ["Si", 0.1667, 0.5, 0.1166], ["Si", 0.3333, 0.8333, 0.1166], ["Si", 0.1667, 1.0, 0.1166], ["Si", 0.3333, 0.3333, 0.1166], ["Si", 0.5, 0.6667, 0.1166], ["Si", 0.5, 0.1667, 0.1166], ["Si", 0.6667, 0.5, 0.1166], ["Si", 0.8333, 0.8333, 0.1166], ["Si", 0.6667, 1.0, 0.1166], ["Si", 0.8333, 0.3333, 0.1166], ["Si", 0.0, 0.6667, 0.1166], ["Si", 0.0, 0.1667, 0.1166], ["C", 0.1667, 0.6667, 0.1312], ["C", 0.3333, 0.0, 0.1312], ["C", 0.1667, 0.1667, 0.1312], ["C", 0.3333, 0.5, 0.1312], ["C", 0.5, 0.8333, 0.1312], ["C", 0.5, 0.3333, 0.1312], ["C", 0.6667, 0.6667, 0.1312], ["C", 0.8333, 0.0, 0.1312], ["C", 0.6667, 0.1667, 0.1312], ["C", 0.8333, 0.5, 0.1312], ["C", 0.0, 0.8333, 0.1312], ["C", 0.0, 0.3333, 0.1312], ["Si", 0.1667, 0.6667, 0.1749], ["Si", 0.3333, 0.0, 0.1749], ["Si", 0.1667, 0.1667, 0.1749], ["Si", 0.3333, 0.5, 0.1749], ["Si", 0.5, 0.8333, 0.1749], ["Si", 0.5, 0.3333, 0.1749], ["Si", 0.6667, 0.6667, 0.1749], ["Si", 0.8333, 0.0, 0.1749], ["Si", 0.6667, 0.1667, 0.1749], ["Si", 0.8333, 0.5, 0.1749], ["Si", 0.0, 0.8333, 0.1749], ["Si", 0.0, 0.3333, 0.1749], ["C", 1.0, 0.5, 0.1893], ["C", 0.1667, 0.8333, 0.1893], ["C", 0.0, 0.0, 0.1893], ["C", 0.1667, 0.3333, 0.1893], ["C", 0.3333, 0.6667, 0.1893], ["C", 0.3333, 0.1667, 0.1893], ["C", 0.5, 0.5, 0.1893], ["C", 0.6667, 0.8333, 0.1893], ["C", 0.5, 1.0, 0.1893], ["C", 0.6667, 0.3333, 0.1893], ["C", 0.8333, 0.6667, 0.1893], ["C", 0.8333, 0.1667, 0.1893], ["Si", 1.0, 0.5, 0.2332], ["Si", 0.1667, 0.8333, 0.2332], ["Si", 0.0, 0.0, 0.2332], ["Si", 0.1667, 0.3333, 0.2332], ["Si", 0.3333, 0.6667, 0.2332], ["Si", 0.3333, 0.1667, 0.2332], ["Si", 0.5, 0.5, 0.2332], ["Si", 0.6667, 0.8333, 0.2332], ["Si", 0.5, 1.0, 0.2332], ["Si", 0.6667, 0.3333, 0.2332], ["Si", 0.8333, 0.6667, 0.2332], ["Si", 0.8333, 0.1667, 0.2332], ["C", 0.1667, 0.6667, 0.2478], ["C", 0.3333, 0.0, 0.2478], ["C", 0.1667, 0.1667, 0.2478], ["C", 0.3333, 0.5, 0.2478], ["C", 0.5, 0.8333, 0.2478], ["C", 0.5, 0.3333, 0.2478], ["C", 0.6667, 0.6667, 0.2478], ["C", 0.8333, 0.0, 0.2478], ["C", 0.6667, 0.1667, 0.2478], ["C", 0.8333, 0.5, 0.2478], ["C", 0.0, 0.8333, 0.2478], ["C", 0.0, 0.3333, 0.2478], ["H", 0.1667, 0.6667, 0.2726], ["H", 0.3333, 0.0, 0.2726], ["H", 0.1667, 0.1667, 0.2726], ["H", 0.3333, 0.5, 0.2726], ["H", 0.5, 0.8333, 0.2726], ["H", 0.5, 0.3333, 0.2726], ["H", 0.6667, 0.6667, 0.2726], ["H", 0.8333, 0.0, 0.2726], ["H", 0.6667, 0.1667, 0.2726], ["H", 0.8333, 0.5, 0.2726], ["H", 0.0, 0.8333, 0.2726], ["H", 0.0, 0.3333, 0.2726], ["O", 0.9957, 0.3503, 0.7168], ["O", 0.7696, 0.5339, 0.8576], ["Al", 0.839, 0.3413, 0.6955], ["Zr", 0.4815, 0.6732, 0.7666], ["O", 0.4634, 0.996, 0.7297], ["Zr", 0.2714, 0.8521, 0.8734], ["O", 0.3353, 0.1664, 0.9608], ["O", 0.6591, 0.9304, 0.9099], ["O", 0.3347, 0.985, 0.7891], ["O", 0.4013, 0.5193, 0.9066], ["O", 0.2183, 0.1673, 0.7866], ["Zr", 0.846, 0.7131, 0.7596], ["O", 0.7206, 0.2126, 0.7241], ["O", 0.8441, 0.1847, 0.6724], ["O", 0.4388, 0.4352, 0.7833], ["O", 0.0006, 0.4845, 0.9625], ["O", 0.0128, 0.0275, 0.6745], ["O", 0.5075, 0.4987, 0.6719], ["O", 0.1867, 0.1632, 0.9075], ["Zr", 0.9969, 0.3287, 0.8226], ["O", 0.7705, 0.5265, 0.7845], ["O", 0.6466, 0.1869, 0.8932], ["O", 0.3764, 0.6828, 0.9601], ["O", 0.9913, 0.5079, 0.672], ["O", 0.9313, 0.1093, 0.8325], ["Al", 0.994, 0.1841, 0.6983], ["O", 0.3715, 0.7391, 0.8872], ["Zr", 0.6384, 0.9827, 0.7085], ["Zr", 0.1305, 0.9502, 0.8071], ["Zr", 0.852, 0.7401, 0.8774], ["O", 0.9249, 0.9345, 0.9044], ["O", 0.3217, 0.4857, 0.7362], ["O", 0.8294, 0.6447, 0.6724], ["Al", 0.9887, 0.6598, 0.6977], ["O", 0.5224, 0.7891, 0.7309], ["O", 0.1484, 0.674, 0.72], ["O", 0.6672, 0.9986, 0.8448], ["Zr", 0.3282, 0.3377, 0.9317], ["Zr", 0.8182, 0.3451, 0.7628], ["O", 0.5127, 0.4984, 0.9619], ["O", 0.9751, 0.8011, 0.7201], ["O", 0.5284, 0.3223, 0.8323], ["Zr", 0.6401, 0.5364, 0.8206], ["O", 0.0692, 0.768, 0.7774], ["Al", 0.1037, 0.9559, 0.6981], ["Al", 0.8327, 0.0013, 0.9347], ["O", 0.1314, 0.8295, 0.6728], ["O", 0.3192, 0.6508, 0.6717], ["Zr", 0.698, 0.5063, 0.9351], ["O", 0.4341, 0.5125, 0.8392], ["Zr", 0.0464, 0.0963, 0.8686], ["Zr", 0.5051, 0.1462, 0.9303], ["Zr", 0.2892, 0.5333, 0.8679], ["O", 0.2474, 0.0205, 0.7249], ["Zr", 0.1203, 0.9529, 0.929], ["Zr", 0.197, 0.5199, 0.7056], ["Al", 0.9582, 0.0964, 0.7573], ["O", 0.9887, 0.9996, 0.9607], ["Zr", 0.336, 0.2969, 0.8245], ["O", 0.122, 0.4495, 0.8995], ["Al", 0.136, 0.6523, 0.8035], ["O", 0.9954, 0.4782, 0.79], ["O", 0.8319, 0.4491, 0.9096], ["O", 0.6957, 0.7339, 0.8479], ["O", 0.6615, 0.6259, 0.7336], ["O", 0.9346, 0.939, 0.7793], ["O", 0.837, 0.6562, 0.9638], ["O", 0.506, 0.0285, 0.6738], ["O", 0.6588, 0.3222, 0.9629], ["O", 0.5079, 0.0131, 0.9623], ["O", 0.9263, 0.2185, 0.7789], ["Al", 0.4239, 0.1096, 0.7036], ["O", 0.6625, 0.8695, 0.6728], ["O", 0.6879, 0.3411, 0.672], ["O", 0.1101, 0.1807, 0.7305], ["O", 0.5125, 0.3334, 0.9143], ["O", 0.8475, 0.1602, 0.9594], ["O", 0.177, 0.3378, 0.961], ["O", 0.3254, 0.1443, 0.6729], ["O", 0.6912, 0.6649, 0.9105], ["O", 0.9593, 0.8932, 0.8418], ["O", 0.1526, 0.7863, 0.8326], ["O", 0.8504, 0.3162, 0.8508], ["O", 0.8973, 0.156, 0.9001], ["Zr", 0.6425, 0.4885, 0.7017], ["Zr", 0.2744, 0.8533, 0.7492], ["O", 0.8429, 0.4995, 0.7213], ["O", 0.8442, 0.0418, 0.7241], ["O", 0.4256, 0.0019, 0.8499], ["O", 0.4841, 0.2915, 0.7225], ["Zr", 0.5309, 0.0294, 0.8105], ["Al", 0.7173, 0.0726, 0.882], ["Al", 0.7474, 0.367, 0.873], ["O", 0.6879, 0.8446, 0.9609], ["O", 0.5851, 0.8852, 0.7917], ["O", 0.167, 0.3122, 0.8496], ["O", 0.6686, 0.2168, 0.7915], ["O", 0.2962, 0.7026, 0.778], ["Zr", 0.9591, 0.3587, 0.926], ["O", 0.1696, 0.5493, 0.8332], ["O", 0.6793, 0.712, 0.7893], ["O", 0.1576, 0.8488, 0.9624], ["Zr", 0.761, 0.9038, 0.8189], ["Zr", 0.5193, 0.7249, 0.9257], ["Zr", 0.3205, 0.2933, 0.7478], ["O", 0.0625, 0.798, 0.8944], ["O", 0.3218, 0.9987, 0.9097], ["O", 0.2176, 0.093, 0.8452], ["O", 0.1494, 0.3322, 0.6736]]}, "structure_after_r2scan": {"lattice_angstrom": [[9.228, 5.328, 0.0], [-9.228, 5.328, 0.0], [0.0, 0.0, 43.191]], "sites_fractional": [["Si", 0.9979, 0.5026, 0.6334], ["Si", 0.1609, 0.8335, 0.6348], ["Si", 0.9996, 0.0051, 0.6355], ["Si", 0.1655, 0.3348, 0.6355], ["Si", 0.3308, 0.6655, 0.635], ["Si", 0.3311, 0.1638, 0.6356], ["Si", 0.4986, 0.5003, 0.6345], ["Si", 0.6637, 0.8398, 0.6363], ["Si", 0.4983, 0.0042, 0.6355], ["Si", 0.669, 0.3344, 0.6339], ["Si", 0.8295, 0.6647, 0.6347], ["Si", 0.8336, 0.1697, 0.6339], ["C", 0.165, 0.6689, 0.6205], ["C", 0.3301, 0.9983, 0.6204], ["C", 0.1668, 0.1689, 0.6209], ["C", 0.3317, 0.4994, 0.6204], ["C", 0.4963, 0.8352, 0.621], ["C", 0.4992, 0.332, 0.6209], ["C", 0.6651, 0.6705, 0.6213], ["C", 0.8337, 0.0029, 0.6207], ["C", 0.6664, 0.1671, 0.6199], ["C", 0.8322, 0.5012, 0.6189], ["C", 0.9958, 0.8355, 0.6208], ["C", 0.0001, 0.3362, 0.6201], ["Si", 0.1666, 0.6674, 0.5764], ["Si", 0.3327, 0.9992, 0.5765], ["Si", 0.1669, 0.1672, 0.5767], ["Si", 0.3329, 0.4995, 0.5765], ["Si", 0.4991, 0.8336, 0.5769], ["Si", 0.4996, 0.3326, 0.5766], ["Si", 0.6665, 0.6678, 0.5769], ["Si", 0.8335, 0.0003, 0.5766], ["Si", 0.6666, 0.1665, 0.5762], ["Si", 0.833, 0.5001, 0.5758], ["Si", 0.9989, 0.8339, 0.5766], ["Si", 0.0001, 0.3338, 0.5762], ["C", 0.1667, 0.5, 0.5617], ["C", 0.3333, 0.8333, 0.5617], ["C", 0.1667, 1.0, 0.5617], ["C", 0.3333, 0.3333, 0.5617], ["C", 0.5, 0.6667, 0.5617], ["C", 0.5, 0.1667, 0.5617], ["C", 0.6667, 0.5, 0.5617], ["C", 0.8333, 0.8333, 0.5617], ["C", 0.6667, 1.0, 0.5617], ["C", 0.8333, 0.3333, 0.5617], ["C", 0.0, 0.6667, 0.5617], ["C", 0.0, 0.1667, 0.5617], ["Si", 0.1667, 0.5, 0.5179], ["Si", 0.3333, 0.8333, 0.5179], ["Si", 0.1667, 1.0, 0.5179], ["Si", 0.3333, 0.3333, 0.5179], ["Si", 0.5, 0.6667, 0.5179], ["Si", 0.5, 0.1667, 0.5179], ["Si", 0.6667, 0.5, 0.5179], ["Si", 0.8333, 0.8333, 0.5179], ["Si", 0.6667, 1.0, 0.5179], ["Si", 0.8333, 0.3333, 0.5179], ["Si", 0.0, 0.6667, 0.5179], ["Si", 0.0, 0.1667, 0.5179], ["C", 0.1667, 0.6667, 0.5033], ["C", 0.3333, 0.0, 0.5033], ["C", 0.1667, 0.1667, 0.5033], ["C", 0.3333, 0.5, 0.5033], ["C", 0.5, 0.8333, 0.5033], ["C", 0.5, 0.3333, 0.5033], ["C", 0.6667, 0.6667, 0.5033], ["C", 0.8333, 0.0, 0.5033], ["C", 0.6667, 0.1667, 0.5033], ["C", 0.8333, 0.5, 0.5033], ["C", 0.0, 0.8333, 0.5033], ["C", 0.0, 0.3333, 0.5033], ["Si", 0.1667, 0.6667, 0.4596], ["Si", 0.3333, 0.0, 0.4596], ["Si", 0.1667, 0.1667, 0.4596], ["Si", 0.3333, 0.5, 0.4596], ["Si", 0.5, 0.8333, 0.4596], ["Si", 0.5, 0.3333, 0.4596], ["Si", 0.6667, 0.6667, 0.4596], ["Si", 0.8333, 0.0, 0.4596], ["Si", 0.6667, 0.1667, 0.4596], ["Si", 0.8333, 0.5, 0.4596], ["Si", 0.0, 0.8333, 0.4596], ["Si", 0.0, 0.3333, 0.4596], ["C", 1.0, 0.5, 0.4452], ["C", 0.1667, 0.8333, 0.4452], ["C", 0.0, 0.0, 0.4452], ["C", 0.1667, 0.3333, 0.4452], ["C", 0.3333, 0.6667, 0.4452], ["C", 0.3333, 0.1667, 0.4452], ["C", 0.5, 0.5, 0.4452], ["C", 0.6667, 0.8333, 0.4452], ["C", 0.5, 1.0, 0.4452], ["C", 0.6667, 0.3333, 0.4452], ["C", 0.8333, 0.6667, 0.4452], ["C", 0.8333, 0.1667, 0.4452], ["Si", 1.0, 0.5, 0.4013], ["Si", 0.1667, 0.8333, 0.4013], ["Si", 0.0, 0.0, 0.4013], ["Si", 0.1667, 0.3333, 0.4013], ["Si", 0.3333, 0.6667, 0.4013], ["Si", 0.3333, 0.1667, 0.4013], ["Si", 0.5, 0.5, 0.4013], ["Si", 0.6667, 0.8333, 0.4013], ["Si", 0.5, 1.0, 0.4013], ["Si", 0.6667, 0.3333, 0.4013], ["Si", 0.8333, 0.6667, 0.4013], ["Si", 0.8333, 0.1667, 0.4013], ["C", 0.1667, 0.6667, 0.3867], ["C", 0.3333, 0.0, 0.3867], ["C", 0.1667, 0.1667, 0.3867], ["C", 0.3333, 0.5, 0.3867], ["C", 0.5, 0.8333, 0.3867], ["C", 0.5, 0.3333, 0.3867], ["C", 0.6667, 0.6667, 0.3867], ["C", 0.8333, 0.0, 0.3867], ["C", 0.6667, 0.1667, 0.3867], ["C", 0.8333, 0.5, 0.3867], ["C", 0.0, 0.8333, 0.3867], ["C", 0.0, 0.3333, 0.3867], ["H", 0.1667, 0.6667, 0.3619], ["H", 0.3333, 0.0, 0.3619], ["H", 0.1667, 0.1667, 0.3619], ["H", 0.3333, 0.5, 0.3619], ["H", 0.5, 0.8333, 0.3619], ["H", 0.5, 0.3333, 0.3619], ["H", 0.6667, 0.6667, 0.3619], ["H", 0.8333, 0.0, 0.3619], ["H", 0.6667, 0.1667, 0.3619], ["H", 0.8333, 0.5, 0.3619], ["H", 0.0, 0.8333, 0.3619], ["H", 0.0, 0.3333, 0.3619], ["Si", 0.9994, 0.4948, 0.9983], ["Si", 0.1653, 0.8324, 0.9997], ["Si", 0.9981, 0.9981, 0.9996], ["Si", 0.1684, 0.3328, 0.0], ["Si", 0.3405, 0.6683, 0.9979], ["Si", 0.3326, 0.1627, 0.0002], ["Si", 0.5019, 0.4991, 0.0007], ["Si", 0.6704, 0.8332, 0.9994], ["Si", 0.5015, 0.999, 0.0001], ["Si", 0.667, 0.3288, 0.0008], ["Si", 0.8353, 0.6644, 0.0008], ["Si", 0.8358, 0.1642, 0.9978], ["C", 0.1686, 0.6646, 0.012], ["C", 0.3338, 0.9978, 0.0145], ["C", 0.1666, 0.1643, 0.014], ["C", 0.3353, 0.5003, 0.0141], ["C", 0.5034, 0.8334, 0.0139], ["C", 0.4999, 0.3307, 0.0144], ["C", 0.6679, 0.666, 0.0144], ["C", 0.8341, 0.9996, 0.0141], ["C", 0.67, 0.1647, 0.0141], ["C", 0.8345, 0.4968, 0.0144], ["C", 0.9997, 0.8327, 0.0147], ["C", 0.0005, 0.3304, 0.0137], ["Si", 0.1671, 0.666, 0.0572], ["Si", 0.3332, 0.9996, 0.0582], ["Si", 0.1664, 0.1659, 0.058], ["Si", 0.3336, 0.5004, 0.058], ["Si", 0.5006, 0.8332, 0.0579], ["Si", 0.4997, 0.3327, 0.0583], ["Si", 0.6667, 0.6667, 0.0582], ["Si", 0.8333, 0.0001, 0.058], ["Si", 0.6679, 0.1663, 0.058], ["Si", 0.8337, 0.4992, 0.0581], ["Si", 0.9998, 0.8334, 0.0582], ["Si", 0.9996, 0.3325, 0.0577], ["C", 0.1667, 0.5, 0.0727], ["C", 0.3333, 0.8333, 0.0727], ["C", 0.1667, 1.0, 0.0727], ["C", 0.3333, 0.3333, 0.0727], ["C", 0.5, 0.6667, 0.0727], ["C", 0.5, 0.1667, 0.0727], ["C", 0.6667, 0.5, 0.0727], ["C", 0.8333, 0.8333, 0.0727], ["C", 0.6667, 1.0, 0.0727], ["C", 0.8333, 0.3333, 0.0727], ["C", 0.0, 0.6667, 0.0727], ["C", 0.0, 0.1667, 0.0727], ["Si", 0.1667, 0.5, 0.1166], ["Si", 0.3333, 0.8333, 0.1166], ["Si", 0.1667, 1.0, 0.1166], ["Si", 0.3333, 0.3333, 0.1166], ["Si", 0.5, 0.6667, 0.1166], ["Si", 0.5, 0.1667, 0.1166], ["Si", 0.6667, 0.5, 0.1166], ["Si", 0.8333, 0.8333, 0.1166], ["Si", 0.6667, 1.0, 0.1166], ["Si", 0.8333, 0.3333, 0.1166], ["Si", 0.0, 0.6667, 0.1166], ["Si", 0.0, 0.1667, 0.1166], ["C", 0.1667, 0.6667, 0.1312], ["C", 0.3333, 0.0, 0.1312], ["C", 0.1667, 0.1667, 0.1312], ["C", 0.3333, 0.5, 0.1312], ["C", 0.5, 0.8333, 0.1312], ["C", 0.5, 0.3333, 0.1312], ["C", 0.6667, 0.6667, 0.1312], ["C", 0.8333, 0.0, 0.1312], ["C", 0.6667, 0.1667, 0.1312], ["C", 0.8333, 0.5, 0.1312], ["C", 0.0, 0.8333, 0.1312], ["C", 0.0, 0.3333, 0.1312], ["Si", 0.1667, 0.6667, 0.1749], ["Si", 0.3333, 0.0, 0.1749], ["Si", 0.1667, 0.1667, 0.1749], ["Si", 0.3333, 0.5, 0.1749], ["Si", 0.5, 0.8333, 0.1749], ["Si", 0.5, 0.3333, 0.1749], ["Si", 0.6667, 0.6667, 0.1749], ["Si", 0.8333, 0.0, 0.1749], ["Si", 0.6667, 0.1667, 0.1749], ["Si", 0.8333, 0.5, 0.1749], ["Si", 0.0, 0.8333, 0.1749], ["Si", 0.0, 0.3333, 0.1749], ["C", 1.0, 0.5, 0.1893], ["C", 0.1667, 0.8333, 0.1893], ["C", 0.0, 0.0, 0.1893], ["C", 0.1667, 0.3333, 0.1893], ["C", 0.3333, 0.6667, 0.1893], ["C", 0.3333, 0.1667, 0.1893], ["C", 0.5, 0.5, 0.1893], ["C", 0.6667, 0.8333, 0.1893], ["C", 0.5, 1.0, 0.1893], ["C", 0.6667, 0.3333, 0.1893], ["C", 0.8333, 0.6667, 0.1893], ["C", 0.8333, 0.1667, 0.1893], ["Si", 1.0, 0.5, 0.2332], ["Si", 0.1667, 0.8333, 0.2332], ["Si", 0.0, 0.0, 0.2332], ["Si", 0.1667, 0.3333, 0.2332], ["Si", 0.3333, 0.6667, 0.2332], ["Si", 0.3333, 0.1667, 0.2332], ["Si", 0.5, 0.5, 0.2332], ["Si", 0.6667, 0.8333, 0.2332], ["Si", 0.5, 1.0, 0.2332], ["Si", 0.6667, 0.3333, 0.2332], ["Si", 0.8333, 0.6667, 0.2332], ["Si", 0.8333, 0.1667, 0.2332], ["C", 0.1667, 0.6667, 0.2478], ["C", 0.3333, 0.0, 0.2478], ["C", 0.1667, 0.1667, 0.2478], ["C", 0.3333, 0.5, 0.2478], ["C", 0.5, 0.8333, 0.2478], ["C", 0.5, 0.3333, 0.2478], ["C", 0.6667, 0.6667, 0.2478], ["C", 0.8333, 0.0, 0.2478], ["C", 0.6667, 0.1667, 0.2478], ["C", 0.8333, 0.5, 0.2478], ["C", 0.0, 0.8333, 0.2478], ["C", 0.0, 0.3333, 0.2478], ["H", 0.1667, 0.6667, 0.2726], ["H", 0.3333, 0.0, 0.2726], ["H", 0.1667, 0.1667, 0.2726], ["H", 0.3333, 0.5, 0.2726], ["H", 0.5, 0.8333, 0.2726], ["H", 0.5, 0.3333, 0.2726], ["H", 0.6667, 0.6667, 0.2726], ["H", 0.8333, 0.0, 0.2726], ["H", 0.6667, 0.1667, 0.2726], ["H", 0.8333, 0.5, 0.2726], ["H", 0.0, 0.8333, 0.2726], ["H", 0.0, 0.3333, 0.2726], ["O", 0.9974, 0.3484, 0.717], ["O", 0.7854, 0.5453, 0.8519], ["Al", 0.8406, 0.341, 0.6957], ["Zr", 0.4853, 0.6749, 0.7649], ["O", 0.4599, 0.9927, 0.7292], ["Zr", 0.2654, 0.8456, 0.8739], ["O", 0.3305, 0.1606, 0.9613], ["O", 0.6521, 0.9245, 0.9099], ["O", 0.332, 0.9768, 0.7894], ["O", 0.3867, 0.5108, 0.9077], ["O", 0.2178, 0.1585, 0.7898], ["Zr", 0.8452, 0.7089, 0.759], ["O", 0.7198, 0.2127, 0.7241], ["O", 0.8433, 0.1829, 0.6728], ["O", 0.4501, 0.4061, 0.7873], ["O", 0.9859, 0.4729, 0.9606], ["O", 0.012, 0.0256, 0.6748], ["O", 0.5052, 0.4955, 0.6721], ["O", 0.1791, 0.1558, 0.9082], ["Zr", 0.9889, 0.3212, 0.8236], ["O", 0.7666, 0.5205, 0.7831], ["O", 0.6458, 0.1834, 0.8944], ["O", 0.3726, 0.6801, 0.9603], ["O", 0.99, 0.5051, 0.6722], ["O", 0.9286, 0.1041, 0.8332], ["Al", 0.9947, 0.1817, 0.6987], ["O", 0.363, 0.7303, 0.8868], ["Zr", 0.638, 0.9853, 0.7076], ["Zr", 0.1252, 0.9413, 0.8081], ["Zr", 0.8479, 0.7306, 0.8773], ["O", 0.9165, 0.9268, 0.905], ["O", 0.3242, 0.4778, 0.7393], ["O", 0.8282, 0.6423, 0.6726], ["Al", 0.9893, 0.6567, 0.6974], ["O", 0.5167, 0.788, 0.7299], ["O", 0.1476, 0.6679, 0.72], ["O", 0.6639, 0.9917, 0.8446], ["Zr", 0.3201, 0.3297, 0.9328], ["Zr", 0.8083, 0.3421, 0.7638], ["O", 0.5071, 0.4962, 0.962], ["O", 0.9755, 0.7981, 0.7199], ["O", 0.5466, 0.3192, 0.8423], ["Zr", 0.6377, 0.5365, 0.8202], ["O", 0.0659, 0.7623, 0.7774], ["Al", 0.1044, 0.9538, 0.6979], ["Al", 0.8271, 0.9967, 0.9349], ["O", 0.1315, 0.8266, 0.673], ["O", 0.3174, 0.6452, 0.6723], ["Zr", 0.6876, 0.5017, 0.935], ["O", 0.4317, 0.4979, 0.8409], ["Zr", 0.0405, 0.0882, 0.8697], ["Zr", 0.5, 0.1407, 0.9304], ["Zr", 0.28, 0.5217, 0.8687], ["O", 0.2451, 0.0196, 0.7258], ["Zr", 0.1138, 0.946, 0.9296], ["Zr", 0.2003, 0.5147, 0.7067], ["Al", 0.9525, 0.0927, 0.7578], ["O", 0.9859, 0.9963, 0.961], ["Zr", 0.3435, 0.2828, 0.829], ["O", 0.1007, 0.4439, 0.8977], ["Al", 0.1327, 0.6438, 0.8035], ["O", 0.9892, 0.4704, 0.7904], ["O", 0.8091, 0.4521, 0.9051], ["O", 0.6903, 0.728, 0.8469], ["O", 0.6581, 0.6227, 0.7334], ["O", 0.9309, 0.9345, 0.7793], ["O", 0.8305, 0.6527, 0.9632], ["O", 0.5059, 0.029, 0.6737], ["O", 0.6574, 0.3196, 0.9623], ["O", 0.5036, 0.0094, 0.9624], ["O", 0.913, 0.2084, 0.7799], ["Al", 0.4209, 0.1074, 0.7037], ["O", 0.6616, 0.8689, 0.673], ["O", 0.6874, 0.3397, 0.6722], ["O", 0.1092, 0.1792, 0.7325], ["O", 0.502, 0.3256, 0.9149], ["O", 0.8413, 0.1556, 0.9588], ["O", 0.1787, 0.3343, 0.9623], ["O", 0.3207, 0.1385, 0.6731], ["O", 0.6808, 0.6568, 0.909], ["O", 0.9543, 0.8869, 0.842], ["O", 0.1493, 0.7781, 0.8324], ["O", 0.8352, 0.3089, 0.8495], ["O", 0.8911, 0.1496, 0.8994], ["Zr", 0.6403, 0.4847, 0.7014], ["Zr", 0.2723, 0.8478, 0.7494], ["O", 0.8424, 0.4985, 0.7212], ["O", 0.8427, 0.0402, 0.724], ["O", 0.423, 0.9928, 0.8502], ["O", 0.4822, 0.2877, 0.7229], ["Zr", 0.5269, 0.0211, 0.8107], ["Al", 0.71, 0.066, 0.882], ["Al", 0.7128, 0.3571, 0.867], ["O", 0.684, 0.8403, 0.9608], ["O", 0.5832, 0.8798, 0.7912], ["O", 0.1677, 0.3015, 0.8508], ["O", 0.6531, 0.2109, 0.7911], ["O", 0.2931, 0.6976, 0.7776], ["Zr", 0.9301, 0.3537, 0.9223], ["O", 0.1663, 0.5387, 0.8327], ["O", 0.6772, 0.7069, 0.7886], ["O", 0.1535, 0.8431, 0.9625], ["Zr", 0.7598, 0.8995, 0.8187], ["Zr", 0.5132, 0.7191, 0.9261], ["Zr", 0.3206, 0.2812, 0.7507], ["O", 0.0568, 0.7932, 0.8945], ["O", 0.3165, 0.9917, 0.9099], ["O", 0.2151, 0.0783, 0.8475], ["O", 0.1502, 0.3298, 0.6741]]}, "definitions": "The barrier for holes is the channel's valence edge less the insulator's, and that for electrons is the insulator's conduction edge less the channel's. By our own rule, the glass's valence edge passes over one filled level for every 20 anions, which in oxides usually puts it 0.2 to 0.7 eV under the highest, and with nitrogen can put it further. Its conduction edge passes over up to as many empty levels that are spread over fewer than ten atoms.", "run_times": ["r²SCAN and HSE06 on the channel's crystal (8 atoms): 8 s on 16 vCPUs (Intel Xeon).", "melt, quench and vibrations of the glass with PET-MAD, 6 runs (114 atoms): 1,701 to 1,749 s each on 4 vCPUs (AMD EPYC).", "r²SCAN relaxation of the glass in the DFT code, 6 runs (114 atoms): 88 to 669 s each on 16 vCPUs (AMD EPYC).", "levels of the glass in the DFT code, once with HSE06 and twice with dielectric-dependent PBE0, 6 runs (114 atoms): 209 to 320 s each on 16 vCPUs (AMD EPYC).", "melt and quench of the insulator on the channel with PET-MAD, 10 runs (277 atoms): 839 to 2,415 s each on 16 vCPUs (AMD EPYC, Intel Xeon).", "r²SCAN relaxation of the stack in the DFT code, 10 runs (373 atoms): 201 to 491 s each on 16 vCPUs (AMD EPYC, Intel Xeon)."]}